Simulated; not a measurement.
{"formula": "CaAlH5", "space_group": "P2_1/c", "property": "band gap", "method": {"name": "HSE06, without phonons or spin–orbit coupling, but for the values that name the coupling", "program": "dft", "known_error": "In our tests on 150 semiconductors to which it gave 1 to 4 eV, HSE06 missed the measured gap by 0.3 eV on average, and was up to about 1 eV too narrow in ionic ones."}, "notes": ["HSE06's band edges were sought on its k-mesh, at points where the ground state's bands lie at or near their edges, and where its own levels pointed to a narrower gap. So a place that symmetry doesn't fix is usually taken from those bands, and is only rough.", "Coordinates of k are in the reciprocal axes of the conventional cell."], "structure": {"cell": {"a": 8.309, "b": 6.901, "c": 12.346, "beta": 128.4}, "sites": [["Ca", "4e", 0.1595, 0.2296, 0.3497], ["Ca", "4e", 0.2815, 0.7693, 0.0433], ["Al", "4e", 0.2863, 0.2196, 0.6579], ["Al", "4e", 0.3059, 0.6921, 0.3106], ["H", "4e", 0.0612, 0.2137, 0.6308], ["H", "4e", 0.111, 0.7115, 0.1395], ["H", "4e", 0.1503, 0.5639, 0.3359], ["H", "4e", 0.1957, 0.6135, 0.8373], ["H", "4e", 0.2356, 0.057, 0.5381], ["H", "4e", 0.2281, 0.0979, 0.0461], ["H", "4e", 0.3842, 0.0296, 0.7875], ["H", "4e", 0.389, 0.1444, 0.3027], ["H", "4e", 0.4531, 0.6965, 0.7759], ["H", "4e", 0.4961, 0.6951, 0.4826]], "relaxed_in": "r²SCAN", "starting_structure": "a measured one from the Crystallography Open Database"}, "values": {"band_gap_eV": 3.62, "gap_type": "indirect", "valence_top_at": "zone-boundary point k = (0.5, 0, 0)", "conduction_bottom_at": "Γ", "least_direct_gap_eV": 3.99, "least_direct_gap_at": "near k = (0.07, 0, 0.06)", "band_gap_with_spin_orbit_eV": 3.62}, "ground_state": {"method": "r²SCAN", "program": "dft", "energy_above_hull_meV_per_atom": 0, "band_gap_eV": 2.99, "magnetic_order": "none"}, "notes_on_the_results": {"notes": ["Spin–orbit coupling doesn't change the gap in r²SCAN on this structure, and so is taken not to change HSE06's."]}, "run_times": {"this_property": ["HSE06 single point with band energies (56 atoms, 24 k-points, bands at 5 k-points): 25 s on 32 vCPUs (AMD EPYC).", "r²SCAN+SOC single point with band energies (56 atoms, 24 k-points, with a search for the band edges over many further k-points): 28 s on 16 vCPUs (AMD EPYC).", "Together these used 21 vCPU-minutes.", "Of these, the runs added for a study of the band edges with spin–orbit coupling (methods run: r²SCAN+SOC) used 7.5 vCPU-minutes.", "A calculation may also rest on runs that weren't added for it."]}}